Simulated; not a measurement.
{"formula": "CsRb3Cd2Pb2", "space_group": "Pm", "property": "spin–orbit splittings at the band edges", "method": {"name": "r²SCAN with spin–orbit coupling", "program": "dft", "known_error": "In our tests on 11 semiconductors with no atom heavier than tellurium, r²SCAN's split-off energies were typically 5% under the measured ones (in Carrier and Wei, arXiv:cond-mat/0403409), while its gaps are usually too narrow, and its spin splittings have had only one test against measurement (Sakano et al., arXiv:1205.3005)."}, "notes": ["The bands, and so the gap, were made self-consistent with spin–orbit coupling, with no atom moved.", "Coordinates of k are in the reciprocal axes of the conventional cell.", "The remaining notes are on the crystal's structure and ground state.", "Without spin–orbit coupling, the gap in r²SCAN of a compound of Pb, Bi or Po can be far wider than the real one, as it is in PbTe and Bi₂Te₃."], "values": {"r²SCAN_gap_without_the_coupling_eV": 0.34, "r²SCAN_gap_with_the_coupling_eV": 0.3, "valence_top_at": "near k = (0.17, 0.35, 0.23)", "conduction_bottom_at": "near k = (0, 0.04, 0)", "valence_spin_splitting_meV": 21, "conduction_spin_splitting_meV": 63, "conduction_spin_splitting_coefficient_α_eV_Å": 0.95}, "structure": {"cell": {"a": 7.209, "b": 6.87, "c": 7.459, "beta": 105.98}, "sites": [["Cs", "1a", 0, 0, 0], ["Rb", "1a", 0.3428, 0, 0.6641], ["Rb", "1b", 0.0606, 0.5, 0.3582], ["Rb", "1b", 0.7134, 0.5, 0.6928], ["Cd", "2c", 0.5341, 0.2499, 0.1785], ["Pb", "1a", 0.7776, 0, 0.4476], ["Pb", "1b", 0.2792, 0.5, 0.9189]], "relaxed_in": "r²SCAN", "starting_structure": "a calculated one from the Open Quantum Materials Database"}, "ground_state": {"method": "r²SCAN", "program": "dft", "energy_above_hull_meV_per_atom": 2, "magnetic_order": "none"}, "notes_on_the_results": {"notes": ["Without the coupling, neither edge is a threefold level that lies clear of the other bands, so no split-off energy is given.", "Spins at the valence edge: the band's two branches lie 21 meV apart. The edge is a valley away from the k-points at which time reversal makes them meet, so it has no linear coefficient. Of such points the band comes nearest to the edge at the zone-boundary point k = (0, 0.5, 0.5), 101 meV lower, near which its branches part by 2αk, with α of 0.84 eV Å along [2 0 3], 0.32 along [0 1 0], and next to nothing at right angles to both.", "Spins at the conduction edge: the band's two branches lie 63 meV apart. The edge lies 0.038 Å⁻¹ from Γ, where time reversal makes them meet, and 17 meV lower than the band there. Near Γ they part by 2αk, with a linear coefficient α of 0.95 eV Å along [0 1 0], 0.55 roughly along [3 0 −1], and next to nothing at right angles to both. The spins circle round the point at right angles to k, in Rashba's pattern. Their component along any one axis makes up at most 75% of their squared length, with each direction of k weighted by its splitting squared. Rashba's pattern makes up 93% of the spins' squared length, with the same weights."]}, "run_times": {"this_property": ["r²SCAN+SOC single point with band energies (8 atoms, 40 k-points, with a search for the band edges over many further k-points): 98 s on 16 vCPUs (Intel Xeon)."]}}